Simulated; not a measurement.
{"formula": "Cs2Pd4U6S17", "space_group": "P4/mnc", "property": "effective masses", "method": {"name": "r²SCAN without spin–orbit coupling or phonons, as the bare bands' conductivity masses, averaged over each edge's carriers at 300 K", "program": "The DFT code and BoltzTraP2 26.3.1"}, "notes": ["A carrier's mass is the harmonic mean over directions.", "The distance to the next band is the least at one k-point, among the states within 0.1 eV of the edge.", "A density-of-states mass is that of one band with both spins which would hold as many carriers.", "The moments are held in their order, which a real crystal may have lost at 300 K. Another order, even of nearly the same energy, can halve or double a heavy mass.", "In reality an actinide's 5f bands are much changed by spin–orbit coupling and by correlation, which are left out, so the figures for any edge that is made of them are only a rough guide.", "The remaining notes are on the crystal's structure and ground state.", "A partly filled 5f shell has several states in r²SCAN, and a calculation can end in one that is up to 0.1 eV per atom above the lowest, with another gap and another ranking of the magnetic orders.", "The ground state's moments on uranium are the spins alone, without the orbital moments that spin–orbit coupling brings. The real moments on uranium, and their order, may be quite different, or they may vanish.", "r²SCAN puts the filled 5f levels of uranium too high and the empty ones too low, so the real gap may be much wider than r²SCAN's.", "r²SCAN can choose the wrong magnetic order, or give one to a crystal that really has none."], "caution": "Some of these results are doubtful; see the notes after them.", "structure": {"cell": {"a": 10.49, "c": 12.917}, "sites": [["Cs", "4e", 0, 0, 0.287], ["Pd", "8h", 0.1426, 0.4311, 0], ["U", "4d", 0, 0.5, 0.25], ["U", "8h", 0.1177, 0.7596, 0], ["S", "2a", 0, 0, 0], ["S", "16i", 0.0772, 0.7015, 0.3708], ["S", "16i", 0.0919, 0.2788, 0.1294]], "relaxed_in": "r²SCAN", "starting_structure": "a calculated one from the Materials Project"}, "values": {"electron_mass_mₑ": 3.6, "electron_masses_by_direction_mₑ": {"in the ab plane": 3.3, "along c": 4.2}, "electron_density_of_states_mass_mₑ": 2.9, "effective_density_of_conduction_states_at_300_K_per_cm3": 1.3e+20, "conduction_bottom_at": "M", "distance_to_the_next_conduction_band_of_its_spin_eV": 0.0, "distance_to_the_conduction_bottom_of_the_other_spin_eV": 0.39, "hole_mass_mₑ": 3.3, "hole_masses_by_direction_mₑ": {"in the ab plane": 3.3, "along c": 3.2}, "hole_density_of_states_mass_mₑ": 1.7, "effective_density_of_valence_states_at_300_K_per_cm3": 5.4e+19, "valence_top_at": "Γ", "distance_to_the_next_valence_band_of_its_spin_eV": 0.0, "distance_to_the_valence_top_of_the_other_spin_eV": 0.85}, "ground_state": {"method": "r²SCAN", "program": "dft", "energy_above_hull_meV_per_atom": 0, "magnetic_order": "ferromagnetic"}, "notes_on_the_results": {"notes": ["Two bands of one spin meet at the conduction bottom, to within 5 meV.", "The gap of these bands, 0.23 eV, is well under HSE06's, 1.70, so their edges may be other states than the real ones, or have other shapes.", "The remaining notes are on the crystal's structure and ground state.", "The ground state's band edges weren't searched for again with spin–orbit coupling, so its gap with that may be too wide."], "on_the_method": {"known_error": "We have no test on magnets or on bands as narrow as its electrons' and holes', whose masses depend strongly on the functional, and whose real carriers often hop as small polarons."}}, "run_times": {"this_property": ["r²SCAN single point with band energies, 11 runs (58 atoms, 36 k-points, spin-polarised): from 51 s (bands at 3 k-points) to 20 min (bands at 108 k-points) on 16 vCPUs, summing to 85 min.", "BoltzTraP2, band interpolation and Boltzmann transport (58 atoms, 39 bands, 204 irreducible k-points): 7 s on 4 vCPUs (AMD EPYC).", "Together these used 23 vCPU-hours."]}}